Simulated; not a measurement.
{"formula": "Y4N3", "space_group": "R-3m", "property": "Bader charges", "method": {"name": "r²SCAN+rVV10, with Bader's analysis of the density", "program": "our DFT code", "known_error": "In our tests on over 100 crystals, our DFT code's and VASP's mean charges of an element differed by 0.01 e in the median, and by about 0.3 e at most, in perchlorates, where our DFT code's match a calculation with all the electrons."}, "notes": ["Sites are numbered by element in the order of the structure's list, and are given only where an element's atoms differ by 0.05 e or more.", "A Bader charge is not an oxidation state: in a salt it's usually smaller, and in an alloy it also counts how the atoms share the space.", "Our own script averages the atoms' charges, and gives any maximum of the density on a bond between two like atoms of a non-metal or metalloid to those atoms.", "Electrons between the atoms, as in an electride, count as an atom's unless the density has a maximum there."], "structure": {"cell": {"a": 3.479, "c": 34.479}, "sites": [["Y", "6c", 0, 0, 0.1189], ["Y", "6c", 0, 0, 0.3727], ["N", "3a", 0, 0, 0], ["N", "6c", 0, 0, 0.2495]], "relaxed_in": "r²SCAN+rVV10", "starting_structure": "a calculated one, made by putting other elements into a structure from the Materials Project or the Crystallography Open Database and relaxing it with the learned potential PET-OMat"}, "values": {"mean_charges_e": {"Y": 1.67, "N": -2.01}, "charges_of_unlike_sites_e": {"Y1": 1.49, "Y2": 1.85}, "mean_basin_volumes_Å3": {"Y": 16.1, "N": 16.3}, "electrons_outside_the_atoms_per_formula_unit": 0.65}, "ground_state": {"method": "r²SCAN+rVV10", "program": "our DFT code", "energy_above_hull_meV_per_atom": 20, "magnetic_order": "none"}, "notes_on_the_results": {"notes": ["The density has maxima away from the nuclei, whose 0.65 electrons per formula unit belong to no atom.", "The basins leave out 6% of the cell, where the density is under 0.001 electrons per bohr³ or belongs to no atom."]}, "run_times": {"this_property": ["Our DFT code, r²SCAN+rVV10 single point with Bader charges (7 atoms, 784 k-points): 13 s on 4 vCPUs (AMD EPYC)."]}}